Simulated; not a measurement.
{"formula": "AgCuHgSiS4", "space_group": "I-4", "property": "lattice thermal conductivity", "of": {"temperature_K": 300}, "method": {"name": "the phonons' Boltzmann equation with three-phonon, four-phonon and isotope scattering, and wave-like tunnelling between branches, on forces from r²SCAN", "program": "The DFT code, phono3py 4.13 and FourPhonon 1.3, with our own scripts for the force constants", "known_error": "In our test of r²SCAN near 300 K on 7 crystals with such strongly damped phonons, it was typically a factor of 1.4 from the measured value, and mostly too low."}, "notes": ["Ag and Cu are ordered here on sites with like surroundings, over which a real sample may mix them at random. The conductivity is the ordered model's. Scattering by disorder is left out, so the disordered alloy's may be several times lower, above all where it mixes unlike masses.", "The conductivity is a mean over directions, for the perfect lattice as it is at 0 K, whether or not that survives to this temperature.", "The force constants were fitted to the forces in 178 randomly displaced supercells, with Born charges found by perturbation theory with r²SCAN.", "The strongest bonds set the cubic forces' share, which says little of a loosely held atom.", "The carriers' medians are weighted by the heat that each mode carries, and that of the free path needn't be the product of the other two. These medians follow whichever modes still carry the heat, so more scattering can raise them.", "Branches are counted from the lowest at each wavevector.", "The phonons' mesh has 1,210 wavevectors, and a listed mode's share of the heat is that of all its equivalent wavevectors together. The modes nearest Γ also stand for the longer waves that the mesh misses, so their shares, and those of the lowest frequencies, depend on the mesh. The four-phonon rates are sampled at random, so the lifetime and share of a mode that is scattered mostly that way can be far off.", "Tunnelling between branches is in the conductivity, and is left out of the shares of the heat and of the medians.", "The grains' walls are taken to scatter every phonon. The values by axis within one grain have the bulk crystal's tunnelling.", "Wavevectors q are in the reciprocal axes of the conventional cell.", "The values leave out spin–orbit coupling.", "The remaining notes are on the crystal's structure and ground state.", "r²SCAN puts Cu's and Ag's filled d levels too high, so such a compound's gap is typically 0.6 to 1.1 eV too narrow, and can close."], "caution": "Some of these results are doubtful; see the notes after them.", "values": {"conductivity_W_per_m_K": 0.75, "conductivity_by_axis_W_per_m_K": {"a": 0.88, "b": 0.88, "c": 0.51}, "isotopically_pure_conductivity_W_per_m_K": 0.76, "conductivity_in_100_nm_grains_W_per_m_K": 0.62, "conductivity_by_axis_within_one_100_nm_grain_W_per_m_K": {"a": 0.72, "b": 0.72, "c": 0.43}, "frequency_below_which_heat_is_carried_in_100_nm_grains_cm-1": {"50%": 31, "90%": 156}, "percent_of_heat_by_the_lowest_three_branches_in_100_nm_grains": 62, "lattice_thermal_diffusivity_mm2_per_s": 0.42, "isochoric_heat_capacity_MJ_per_m3_K": 1.79, "heat_carriers": {"median_free_path_nm": 17, "median_speed_km_per_s": 1.5, "median_lifetime_ps": 11, "percent_of_heat_capacity_that_carries_half_the_heat": 0.64}, "frequency_below_which_heat_is_carried_cm-1": {"50%": 25, "90%": 92}, "percent_of_heat_by_frequency_cm-1": {"0 to 25": 49, "25 to 50": 32, "50 to 75": 8, "75 to 100": 3, "100 to 125": 1, "125 to 150": 0, "150 to 175": 2, "175 to 200": 1, "200 to 225": 1, "over 225": 5}, "percent_of_heat_by_branch": {"1": 24, "2": 29, "3": 16, "4": 6, "5": 7, "6": 5, "7 to 24": 13}, "modes_that_carry_the_most_heat": [{"branch": 3, "at": "q = (1/11, 0, 0)", "equivalent_wavevectors": 4, "frequency_cm-1": 23, "speed_km_per_s": 4.0, "lifetime_ps": 17, "percent_of_heat": 6.3}, {"branch": 2, "at": "q = (1/11, 0, 0)", "equivalent_wavevectors": 4, "frequency_cm-1": 12, "speed_km_per_s": 2.2, "lifetime_ps": 52, "percent_of_heat": 5.7}, {"branch": 1, "at": "q = (1/11, 0, 1/5)", "equivalent_wavevectors": 8, "frequency_cm-1": 13, "speed_km_per_s": 1.6, "lifetime_ps": 34, "percent_of_heat": 3.7}, {"branch": 3, "at": "q = (0, 0, 1/5)", "equivalent_wavevectors": 2, "frequency_cm-1": 24, "speed_km_per_s": 3.2, "lifetime_ps": 25, "percent_of_heat": 3.6}, {"branch": 2, "at": "q = (1/11, 0, 1/5)", "equivalent_wavevectors": 8, "frequency_cm-1": 19, "speed_km_per_s": 2.1, "lifetime_ps": 16, "percent_of_heat": 3.1}, {"branch": 1, "at": "q = (1/11, 0, 0)", "equivalent_wavevectors": 4, "frequency_cm-1": 11, "speed_km_per_s": 2.0, "lifetime_ps": 29, "percent_of_heat": 2.7}, {"branch": 1, "at": "q = (1/11, 1/11, 0)", "equivalent_wavevectors": 4, "frequency_cm-1": 12, "speed_km_per_s": 1.6, "lifetime_ps": 53, "percent_of_heat": 2.7}, {"branch": 2, "at": "q = (1/11, 1/11, 1/5)", "equivalent_wavevectors": 8, "frequency_cm-1": 18, "speed_km_per_s": 1.5, "lifetime_ps": 28, "percent_of_heat": 2.5}], "heat_capacity_weighted_anharmonic_linewidth_percent_of_frequency": 5.2, "cubic_forces_at_classical_thermal_displacements_percent_of_harmonic": 22, "four_phonon_percent_of_heat_carrying_phonons_scattering": 30, "tunnelling_percent_of_conductivity": 19}, "structure": {"cell": {"a": 5.574, "c": 10.657}, "sites": [["Ag", "2a", 0, 0, 0], ["Cu", "2b", 0, 0, 0.5], ["Hg", "2c", 0, 0.5, 0.25], ["Si", "2d", 0, 0.5, 0.75], ["S", "8g", 0.197, 0.2662, 0.6277]], "relaxed_in": "r²SCAN", "starting_structure": "a calculated one from the Open Quantum Materials Database"}, "ground_state": {"method": "r²SCAN", "program": "dft", "energy_above_hull_meV_per_atom": 7, "magnetic_order": "none"}, "notes_on_the_results": {"notes": ["The conductivity would be 49% higher without four-phonon scattering, and unchanged in the relaxation-time approximation.", "Our own correction for the longest sound waves, which phono3py's mesh samples poorly, gives 12% of the conductivity.", "Tunnelling isn't calculated again for the mean values without four-phonon scattering, with one isotope of each element and in grains, but is held at 0.14 W/(m K).", "By the fitted force constants, the lowest optical mode at Γ is 33 cm⁻¹, moving the atoms mostly perpendicular to c, with 45% of its kinetic energy on Hg, 34% on Ag and 11% on S; and the lowest mode of the waves that double the cell, at the zone-boundary point q = (0, 0, 1), is 30 cm⁻¹, moving the atoms mostly perpendicular to c, with 77% of its kinetic energy on Hg and 13% on Ag. Under 40 cm⁻¹ the fit can be off by tens of cm⁻¹, and can hide a weak instability.", "At 300 K its phonons are strongly damped. Heat then also shifts their frequencies, which is left out, and can change the value by a third or more.", "A separate calculation of its harmonic spectrum, by frozen waves, found no imaginary mode at its own wavevectors."]}, "run_times": {"this_property": ["Drawing of randomly displaced supercells: 1 s on 4 vCPUs (AMD EPYC).", "r²SCAN single point, 58 runs: from 8 s (40 atoms, 9 k-points) to 35 s (40 atoms, 12 k-points) on 16 vCPUs, summing to 12 min.", "r²SCAN single point, 124 runs: from 12 s (24 atoms, 12 k-points) to 37 s (40 atoms, 2×2×2 k-mesh) on 4 vCPUs (AMD EPYC), summing to 49 min.", "r²SCAN DFPT permittivity and Born charges with their ground state (8 atoms, 245 k-points, 980-point k-mesh for the density and further k-points of its own for the field's response): 59 s on 16 vCPUs (AMD EPYC).", "phono3py and FourPhonon, phonon Boltzmann transport with three-phonon scattering and randomly sampled four-phonon processes, after a fit of force constants to given forces (8 atoms, 1,210 three-phonon q-points): 2.1 min on 16 vCPUs (AMD EPYC).", "Together these used 7.3 vCPU-hours."]}}